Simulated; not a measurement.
{"formula": "Y3Ru2Si3", "space_group": "Cmcm", "property": "relaxed structure and formation energy", "method": {"name": "r²SCAN", "program": "dft", "known_error": "On alloys and other crystals with few anions or none in our tests, it missed measured formation enthalpies by 0.05 eV per atom and volumes by 1.5% on average. Its competing phases and elements may have used any of our builds. Put on one zero, their energies agreed within 0.13 meV per atom in nine of ten, but about one magnetic run in fifty ended in another state."}, "notes": ["A learned potential took the relaxation's first steps, and DFT finished it. No distortion of lower symmetry was looked for, except any that an order of spins or orbitals brings, so the crystal may be unstable against one.", "The hull is built from a list of measured and predicted phases of these elements, in the same method. Most of those were relaxed by a learned potential and then loosely by DFT, which in a few left the potential's cell as it was.", "In our tests the cohesive energies of 22 transition metals missed by 0.4 eV per atom on average, and a compound carries its elements' errors in proportion.", "The states at the Fermi level are averaged over about 0.1 eV.", "A label such as Y1 counts that element's sites, in the structure's order.", "The formation energy is relative to hcp Y (ferromagnetic in r²SCAN, unlike the real metal; the moments lower that metal by about 40 meV per Y atom), hcp Ru and diamond Si.", "Our list of phases has no other structure of this formula, so none was compared."], "structure": {"cell": {"a": 4.171, "b": 10.724, "c": 13.792}, "sites": [["Y", "4c", 0, 0.1412, 0.25], ["Y", "8f", 0, 0.422, 0.1136], ["Ru", "8f", 0, 0.2865, 0.5805], ["Si", "4c", 0, 0.8278, 0.25], ["Si", "8f", 0, 0.121, 0.0389]], "relaxed_in": "r²SCAN", "before_relaxation": {"source": "a guess, made by putting other elements into a known structure and scaling its cell", "space_group": "Cmcm", "cell": {"a": 4.125, "b": 10.724, "c": 13.801}, "sites": [["Y", "4c", 0, 0.1366, 0.25], ["Y", "8f", 0, 0.4211, 0.1123], ["Ru", "8f", 0, 0.2846, 0.5805], ["Si", "4c", 0, 0.8255, 0.25], ["Si", "8f", 0, 0.1275, 0.04]]}}, "values": {"formation_energy_eV_per_atom": -0.914, "energy_above_hull_meV_per_atom": 0, "cohesive_energy_eV_per_atom": 5.78, "band_gap_eV": 0.0, "states_at_fermi_level_per_eV_per_atom": 0.38, "unenhanced_sommerfeld_coefficient_mJ_per_K2_per_mol_of_atoms": 0.89, "density_g_per_cm3": 5.96, "volume_Å3_per_atom": 19.28, "magnetic_order": "none", "dimensions_of_bonding": 3, "is_polar": false, "nearest_neighbours_Å": {"Ru–Si": 2.38, "Y–Si": 2.89}, "neighbours": {"Y1": "5 Si (2 at 2.89, 2 at 2.92 and 1 at 3.36 Å), 4 Ru at 3.23 Å and 6 Y (2 at 3.55 and 4 at 3.66 Å)", "Y2": "7 Si at 2.99 to 3.39 Å, 4 Ru (1 at 3.05, 2 at 3.09 and 1 at 3.16 Å) and 5 Y (2 at 3.55, 2 at 3.66 and 1 at 3.76 Å)", "Ru": "4 Si (2 at 2.38, 1 at 2.42 and 1 at 2.64 Å), 6 Y at 3.05 to 3.23 Å and 2 Ru at 3.14 Å", "Si1": "2 Ru at 2.64 Å and 7 Y (2 at 2.89, 4 at 2.99 and 1 at 3.36 Å)", "Si2": "3 Ru (2 at 2.38 and 1 at 2.42 Å), 1 Si at 2.81 Å and 5 Y (1 at 2.92, 2 at 3.00 and 2 at 3.16 Å) [1 more Y at 3.39 Å]"}, "lowest_mixture_of_other_formulas": [{"formula": "Y2RuSi2", "space_group": "C2/m", "share_of_atoms": 0.625, "formation_energy_eV_per_atom": -0.921, "structure_is_by_analogy": true}, {"formula": "YRuSi", "space_group": "P4/nmm", "share_of_atoms": 0.375, "formation_energy_eV_per_atom": -0.886, "structure_is_by_analogy": true}], "energy_above_that_mixture_meV_per_atom": -7}, "notes_on_the_results": {"notes": ["The relaxed crystal is itself among the listed phases, one from our own calculations.", "No lower state came from starting with parallel or opposed spins."]}, "run_times": {"relaxation_and_ground_state": ["The learned potential PET-MAD, first guess at the structure, which DFT may not use (16 atoms): 8 s on 4 vCPUs (AMD EPYC).", "r²SCAN single point, 3 runs (16 atoms): from 16 s (180 k-points, light settings) to 25 s (40 k-points, spin-polarised) on 4 vCPUs (AMD EPYC), summing to 59 s.", "r²SCAN single point, 9 runs: from 10 s (16 atoms, 120 k-points, spin-polarised, light settings) to 37 s (32 atoms, 90 k-points, spin-polarised, light settings) on 16 vCPUs (AMD EPYC), summing to 2.4 min.", "r²SCAN relaxation (16 atoms, 180 k-points, 6 steps): 15 s on 16 vCPUs (AMD EPYC).", "r²SCAN single point with band energies (16 atoms, 180 k-points, bands at 150 k-points): 21 s on 16 vCPUs (AMD EPYC).", "Together these used 52 vCPU-minutes."]}}